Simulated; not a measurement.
{"material": "amorphous In₁₃Se₈₇", "nominal_atomic_percent": {"In": 13.0, "Se": 87.0}, "how_its_cells_were_made": "A learned potential (a NEP) cooled 6 melts of about 100 atoms (starting temperature 1200 K) at 0.7 K/ps, under 0.3 GPa, and another, PET-MAD, annealed them. VASP, in r²SCAN+rVV10 without spin, then relaxed each glass's atoms and volume at 0 K. The melts were cooled under a load, which was chosen to bring six trial glasses near their measured densities. So fast a quench leaves more disorder than a real glass has, and the composition may really crystallise or unmix.", "cell": "Number 3 of 6. One cell's values scatter about the glass's.", "atoms_in_the_cell": {"In": 14, "Se": 90}, "structure": {"method": "A learned potential's quench, last relaxed in r²SCAN+rVV10 by our DFT code.", "cubic_cell_side_angstrom": 14.522, "positions_angstrom": {"In": [[5.19, 8.68, 14.15], [10.1, 10.53, 1.33], [6.88, 0.8, 1.22], [11.07, 11.34, 12.63], [10.07, 5.57, 6.83], [9.91, 10.47, 9.18], [5.29, 2.15, 4.59], [11.88, 0.46, 0.67], [6.51, 11.15, 2.25], [8.71, 9.11, 5.24], [4.16, 12.41, 0.06], [1.69, 0.5, 13.52], [9.83, 7.67, 12.43], [12.33, 7.53, 9.59]], "Se": [[0.58, 12.25, 3.27], [13.89, 4.36, 7.85], [4.85, 12.62, 3.69], [13.45, 0.66, 8.98], [8.14, 14.21, 11.52], [3.82, 6.32, 11.38], [14.04, 5.33, 4.31], [12.46, 7.57, 12.7], [10.33, 13.24, 7.75], [9.03, 7.87, 1.61], [11.66, 13.2, 3.88], [11.88, 3.04, 7.76], [6.92, 5.68, 14.2], [13.0, 9.7, 13.69], [5.49, 3.51, 9.36], [0.85, 11.8, 0.99], [11.99, 7.54, 6.86], [5.54, 3.85, 13.59], [6.39, 14.37, 3.75], [14.46, 8.88, 10.26], [8.95, 9.92, 13.38], [3.27, 3.89, 3.91], [10.38, 12.93, 14.52], [3.63, 0.32, 0.67], [14.23, 13.4, 14.13], [7.5, 0.91, 7.33], [12.52, 9.64, 1.48], [11.85, 5.5, 1.21], [11.87, 11.7, 10.3], [2.86, 5.95, 8.04], [13.25, 1.74, 2.48], [6.57, 10.35, 5.97], [10.35, 2.58, 12.16], [6.72, 8.45, 1.88], [2.68, 11.23, 12.79], [12.68, 13.65, 7.37], [12.4, 1.84, 13.04], [6.53, 3.42, 2.45], [1.34, 7.55, 14.24], [3.89, 0.66, 6.88], [1.32, 3.39, 10.94], [13.16, 11.36, 4.25], [13.78, 4.38, 0.14], [1.77, 3.07, 13.26], [11.07, 3.52, 5.63], [4.35, 4.0, 1.67], [7.27, 2.88, 6.11], [6.12, 9.17, 11.82], [8.89, 11.31, 3.46], [0.47, 5.54, 10.93], [9.58, 3.05, 2.84], [9.93, 4.29, 0.84], [9.79, 1.03, 10.5], [10.93, 9.71, 6.69], [6.97, 2.02, 13.41], [3.13, 12.19, 10.72], [9.52, 0.81, 2.13], [2.44, 7.94, 3.75], [3.0, 11.53, 6.35], [6.08, 14.4, 10.31], [8.32, 5.57, 12.29], [3.92, 10.09, 1.43], [7.59, 11.57, 9.31], [14.2, 13.89, 10.81], [4.37, 6.96, 4.74], [12.61, 5.17, 10.74], [6.78, 12.68, 0.12], [3.49, 6.59, 13.74], [1.83, 0.38, 5.86], [9.66, 7.13, 3.73], [1.33, 8.93, 8.4], [3.76, 3.83, 7.76], [4.47, 12.84, 7.57], [0.56, 7.33, 4.99], [9.74, 7.98, 9.81], [0.99, 11.13, 7.46], [6.49, 9.78, 8.23], [8.94, 14.04, 6.02], [12.83, 0.59, 4.54], [0.32, 3.68, 5.82], [2.46, 0.42, 3.5], [4.15, 8.53, 10.69], [9.02, 4.63, 9.01], [7.72, 6.53, 6.21], [4.3, 7.55, 6.97], [7.12, 6.0, 8.49], [1.48, 2.49, 3.02], [0.67, 5.92, 1.25], [2.03, 14.31, 10.79], [4.78, 1.77, 10.84]]}}, "density": {"method": "The volume that VASP's r²SCAN+rVV10 gave after the learned potential's quench.", "known_error": "It was about 4% under the measured density in 32 chalcogenide glasses and films.", "g_per_cm3": 4.73}, "thermal_conductivity": {"method": "Calculated by the harmonic theory of Allen and Feldman, in r²SCAN+rVV10 without spin, by our plane-wave PAW DFT code. That relaxed the cell's atoms again at its volume, to 0.003 eV/Å, and found its force constants by perturbation theory, at 300 eV and Γ. They were interpolated to 4×4×4 wavevectors, with the long-ranged forces of the Born charges. A mode's diffusivity sums its couplings to the others by the heat flux, and we gave that sum's delta function a Gaussian's standard deviation of 0.34 meV, which is four spacings of the lower half of the modes. The modes have Bose–Einstein statistics, and the structure is frozen at every temperature. Anharmonicity, the long free paths of sound waves, any electrons' heat and a film's interfaces are left out.", "known_error": "It usually reads low, and it failed its check on changes. For about 35 chalcogenide glasses and films at room temperature, it gave a median of about 0.75 of the measured value, and 0.6 to 1.15 for eight in ten. Most bulk selenides read about 0.7, as did Ge₂Sb₂Te₅, the best-measured film, while one laboratory's films and two Te-rich glasses mostly read high. It followed the changes among bulk Ge–Ga–Se glasses, but among like tellurides it did worse than assuming none. Other temperatures are unchecked, and many such glasses soften or crystallise below 600 K.", "at_300_k_w_per_m_k": 0.147, "along_x_y_and_z_at_300_k_w_per_m_k": [0.165, 0.135, 0.14], "by_temperature_w_per_m_k": {"100 K": 0.136, "150 K": 0.142, "200 K": 0.145, "250 K": 0.146, "300 K": 0.147, "400 K": 0.148, "500 K": 0.148, "600 K": 0.148}}, "dielectric_response": {"method": "Perturbation theory in r²SCAN+rVV10 by our DFT code, on one shifted k-point, with the ions' part from the harmonic modes at Γ. One soft mode can dominate that part in a cell.", "known_error": "These weren't checked against measurements, and defect levels in a quenched cell's gap can inflate them. In 99 chalcogenide cells the electronic constant was a median 6% above that of a method in VASP, and the static one 9%.", "electronic_dielectric_constant": 8.57, "static_dielectric_constant": 14.1, "mean_born_charges_e": {"In": 2.96, "Se": -0.46}}, "run_times": ["r²SCAN+rVV10 relaxation, perturbation theory with a field and Allen–Feldman sums in our DFT code (104 atoms): 1,120 s on 16 vCPUs (AMD EPYC)."]}